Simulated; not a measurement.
{"formula": "K2PdP2", "space_group": "Cmcm", "property": "electronic permittivity and Born charges", "method": {"name": "HSE06 perturbation theory, with the ions held, on the structure from r²SCAN+rVV10", "program": "dft", "known_error": "In our tests of HSE06 on 19 crystals without moments, the electronic permittivity was typically 2% from the measured one, and at worst 35% too low."}, "notes": ["The indices and the reflectance, at normal incidence, hold well below the gap and above the vibrations, and the polarisability is by Clausius and Mossotti's relation. A single permittivity is a mean over directions, and the single index and the reflectance follow from the mean electronic permittivity. The principal indices are listed lowest first, and the birefringence is their spread.", "Tensors have x along a and y in the plane of a and b, and a Born tensor is that of the atom at its site's listed position, with a row for each direction of the field. An element's sites are numbered in the structure's order.", "The structure's stability wasn't tested in HSE06."], "caution": "Some of these results are doubtful; see the notes after them.", "structure": {"cell": {"a": 6.281, "b": 14.015, "c": 5.838}, "sites": [["K", "4c", 0, 0.2098, 0.25], ["K", "4c", 0, 0.5797, 0.25], ["Pd", "4a", 0, 0, 0], ["P", "8g", 0.1726, 0.8876, 0.25]], "relaxed_in": "r²SCAN+rVV10", "starting_structure": "a calculated one from the Materials Project"}, "values": {"electronic_permittivity": 6.46, "refractive_index": 2.54, "principal_refractive_indices": [2.179, 2.353, 3.016], "birefringence": 0.836, "reflectance_below_the_gap": 0.189, "electronic_polarisability_Å3_per_formula_unit": 19.8, "electronic_permittivity_tensor": [[4.75, 0, 0], [0, 5.54, 0], [0, 0, 9.09]], "born_charges_e": [{"site": "K1", "mean": 1.28, "tensor": [[0.84, 0, 0], [0, 1.68, 0], [0, 0, 1.31]]}, {"site": "K2", "mean": 1.21, "tensor": [[1.58, 0, 0], [0, 0.83, 0], [0, 0, 1.23]]}, {"site": "Pd", "mean": -0.19, "tensor": [[-0.31, 0, 0], [0, -0.11, -0.54], [0, -0.19, -0.15]]}, {"site": "P", "mean": -1.15, "tensor": [[-1.05, 0.51, 0], [1.67, -1.2, 0], [0, 0, -1.2]]}]}, "ground_state": {"method": "r²SCAN+rVV10", "program": "dft", "energy_above_hull_meV_per_atom": 0, "magnetic_order": "none"}, "notes_on_the_results": {"notes": ["Where the gap without exact exchange is narrow or closed, as it is here, HSE06's electronic permittivity can be far off.", "The remaining notes are on the crystal's structure and ground state.", "At its size, the gap in r²SCAN+rVV10 is typically 20 to 40% too narrow, by our tests, and can be under half the real one."]}, "run_times": {"this_property": ["HSE06 single point (10 atoms, 36 k-points): 11 s on 16 vCPUs (AMD EPYC).", "HSE06 DFPT permittivity and Born charges with their ground state (10 atoms, 36 k-points, further k-points of its own for the field's response): 1.8 min on 32 vCPUs (AMD EPYC).", "Together these used 61 vCPU-minutes."]}}